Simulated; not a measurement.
{"formula": "ZnAt2", "space_group": "P4_2/nmc", "property": "spin–orbit splittings at the band edges", "method": {"name": "r²SCAN with spin–orbit coupling", "program": "dft", "known_error": "In our tests on 11 semiconductors with no atom heavier than tellurium, r²SCAN's split-off energies were typically 5% under the measured ones (in Carrier and Wei, arXiv:cond-mat/0403409), while its gaps are usually too narrow, and its spin splittings have had only one test against measurement (Sakano et al., arXiv:1205.3005)."}, "notes": ["The bands, and so the gap, were made self-consistent with spin–orbit coupling, with no atom moved.", "The crystal has an inversion, which with time reversal keeps every level twofold, so no band's spins are split.", "The remaining notes are on the crystal's structure and ground state.", "Nearly all the compounds of At from which the hull is built are copies of like elements' compounds, so a missing competing phase is likelier than usual.", "Spin–orbit coupling, left out unless a result names it, is strong in At. In our r²SCAN tests it raised four astatides' formation energies by 0.2 eV per At atom, lowered KAtF₄'s by as much, and narrowed the astatides' gaps by up to 0.9 eV.", "The gap in r²SCAN+rVV10 is typically 20 to 30% too narrow, by our tests.", "With spin–orbit coupling a gap in r²SCAN+rVV10 is usually too narrow, so it needn't be nearer the real one than the gap without."], "caution": "Some of these results are doubtful; see the notes after them.", "structure": {"origin_choice": 2, "cell": {"a": 4.265, "c": 12.774}, "sites": [["Zn", "2a", 0.75, 0.25, 0.75], ["At", "4d", 0.25, 0.25, 0.1184]], "relaxed_in": "r²SCAN+rVV10", "starting_structure": "a guess, made by putting other elements into another crystal's structure, with its cell estimated from like compounds, by learned potentials and a fit to DFT's volumes"}, "values": {"r²SCAN_gap_without_the_coupling_eV": 1.74, "r²SCAN_gap_with_the_coupling_eV": 0.92, "valence_top_at": "Γ", "conduction_bottom_at": "Γ", "valence_spin_splitting_meV": 0, "valence_spin_splitting_coefficient_α_eV_Å": 0, "conduction_spin_splitting_meV": 0, "conduction_spin_splitting_coefficient_α_eV_Å": 0}, "ground_state": {"method": "r²SCAN+rVV10", "program": "dft", "energy_above_hull_meV_per_atom": 0, "magnetic_order": "none"}, "notes_on_the_results": {"notes": ["Without the coupling, the valence edge at Γ has three levels within 412 meV. With it, the second pair of levels there lies 208 meV lower than the first, and the third 670 meV lower. The closest fit to one threefold level has a split-off energy of 426 meV. That doesn't count as a value, since levels so far apart may be unrelated, and fit by chance.", "Without the coupling, the conduction edge isn't a threefold level that lies clear of the other bands, so it gets no split-off energy."]}, "run_times": {"this_property": ["r²SCAN single point, 2 runs (6 atoms): 6 s (36 k-points) and 15 s (144 k-points) on 4 vCPUs (Intel Xeon).", "r²SCAN single point with band energies, 2 runs (6 atoms, 36 k-points): 11 s (bands at 10 k-points) and 19 s (bands at 40 k-points) on 4 vCPUs (Intel Xeon).", "r²SCAN+SOC single point with band energies (6 atoms, 36 k-points, with a search for the band edges over many further k-points): 1.9 min on 16 vCPUs (Intel Xeon).", "Together these used 34 vCPU-minutes."]}}